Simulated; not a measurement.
{"formula": "ScRu", "space_group": "Pm-3m", "property": "relaxed structure and ground state", "method": {"name": "B3LYP", "program": "dft", "in_general": "The crystal is relaxed with density functional theory in a plane-wave PAW code, using B3LYP, a hybrid functional that was fitted to molecules, with a fifth of exact exchange, with spin. DFT starts from a learned potential's guess (PET-MAD or PET-OMat) where that lies near the starting structure, and from the starting structure too where the guess goes far. A few collinear magnetic orders are tried wherever a moment survives, and the relaxation keeps the starting symmetry unless such an order lowers it. All this is at 0 K, for perfectly ordered crystals, without zero-point energy, spin–orbit coupling, a Hubbard U or long-range dispersion forces. Here r²SCAN relaxes each crystal first and searches its magnetic orders. B3LYP then relaxes it again on a coarser k-mesh, and its energy is corrected to the usual mesh by the change that r²SCAN shows between the two. In HSE06, where we tested it, that leaves an error of about 2 meV per atom in an insulator, and up to 20 in a metal. Where both functionals give a crystal no moments and a gap of over 0.15 eV, and r²SCAN shows that the coarser mesh displaces its structure, that is corrected in the same way."}, "notes": ["B3LYP began from r²SCAN's result, and ran on a coarser k-mesh. Its energy is corrected to the usual mesh by the change that r²SCAN shows between the two, which in a metal leaves it uncertain by 5 to 20 meV per atom."], "values": {"volume_Å3_per_atom": 16.71, "density_g_per_cm3": 7.26, "formation_energy_eV_per_atom": -0.816, "band_gap_eV": 0.0, "magnetic_order": "none"}, "structure": {"cell": {"a": 3.221}, "sites": [["Sc", "1a", 0, 0, 0], ["Ru", "1b", 0.5, 0.5, 0.5]], "relaxed_in": "B3LYP", "starting_structure": "a measured one from the Crystallography Open Database", "before_relaxation": {"space_group": "Pm-3m", "cell": {"a": 3.203}, "sites": [["Sc", "1a", 0, 0, 0], ["Ru", "1b", 0.5, 0.5, 0.5]]}}, "measured": ["Measured at an unlisted temperature: a = 3.203 Å (Transactions of the Metallurgical Society of AIME 224, 1082, 1962; COD 1523180). The relaxed volume is 1.7% larger."], "notes_on_the_results": {"notes": ["Relaxed ScRu: space group Pm-3m, 2 atoms in the primitive cell, 16.71 Å³ per atom, 7.26 g/cm³", "Neighbours: Sc has 8 Ru at 2.79 Å and 6 Sc at 3.22 Å. Ru has 8 Sc at 2.79 Å and 6 Ru at 3.22 Å.", "Formation energy: −0.816 eV per atom, from hcp Sc (space group P6_3/mmc, ferromagnetic in the lowest state that our search found in B3LYP, unlike the real metal) and hcp Ru (space group P6_3/mmc).", "Magnetism: no moments. No lower state with moments came from a search in r²SCAN, or from a start with high spins in B3LYP.", "r²SCAN had relaxed the crystal to 16.28 Å³ per atom.", "Band gap (B3LYP): none, so it is a metal."]}, "run_times": {"this_calculation": ["r²SCAN single point, 11 runs: from 1 s (2 atoms, 1,372 k-points) to 30 s (4 atoms, 1,024 k-points, spin-polarised, light settings) on 4 vCPUs, summing to 84 s.", "r²SCAN relaxation, 2 runs (2 atoms, 4 steps): 7 s (2,916 k-points) and 19 s (6,912 k-points) on 4 vCPUs (Intel Xeon).", "B3LYP single point, 2 runs (2 atoms, 1,372 k-points): 24 s and 9.2 min (spin-polarised) on 16 vCPUs (AMD EPYC).", "B3LYP single point, with its SCF unconverged, 3 runs (2 atoms, 1,372 k-points, spin-polarised): 6.8 to 17 min each on 16 vCPUs, summing to 31 min.", "B3LYP relaxation (2 atoms, 1,372 k-points, 5 steps): 93 s on 16 vCPUs (AMD EPYC).", "Together these used 11 vCPU-hours."]}}